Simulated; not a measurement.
{"formula": "Sr2YRuO6", "space_group": "P2_1/c", "property": "vacancy", "of": {"defect": "Sr vacancy", "charge": 0}, "method": {"name": "r²SCAN supercell, relaxed in a fixed cell", "program": "dft", "known_error": "In 25 pure metals the vacancy's energy was 0.3 eV from the measured one on average and up to 1.1 eV off, and five vacancies other than O's in compounds with a gap were 0.2 to 1.1 eV too low; no alloy or metallic compound was checked, and of magnetic compounds only two oxides, whose O vacancies were 0.3 and 0.9 eV too high."}, "notes": ["It is in an antiferromagnetic supercell of 80 atoms that repeats every 11.5 Å.", "In the compound the chemical potential of Sr is at most its element's, and wherever it is lower, the vacancy costs less by as much.", "Only the neutral defect was calculated, though in a crystal with a gap a charged one may cost less.", "The remaining notes are on the crystal's structure and ground state.", "r²SCAN can choose the wrong magnetic order, or give one to a crystal that really has none."], "caution": "Some of these results are doubtful; see the notes after them.", "values": {"formation_energy_with_its_atom_put_in_its_element_eV": 8.21, "the_same_with_no_atom_moved_eV": 9.34, "element_as": "fcc Sr (space group Fm-3m, ferromagnetic in r²SCAN, unlike the real metal; the moments lower that metal by about 8 meV per Sr atom)", "change_of_net_moment_muB": 0.2}, "structure": {"cell": {"a": 5.767, "b": 5.808, "c": 9.969, "beta": 124.98}, "sites": [["Sr", "4e", 0.2585, 0.0338, 0.7508], ["Y", "2a", 0, 0, 0], ["Ru", "2d", 0.5, 0, 0.5], ["O", "4e", 0.1944, 0.0176, 0.2667], ["O", "4e", 0.2694, 0.6999, 0.0375], ["O", "4e", 0.3425, 0.2302, 0.0394]], "relaxed_in": "r²SCAN", "starting_structure": "a calculated one from the Materials Project"}, "ground_state": {"method": "r²SCAN", "program": "dft", "energy_above_hull_meV_per_atom": 0, "magnetic_order": "antiferromagnetic"}, "notes_on_the_results": {"notes": ["Relaxing moves the nearest atoms: 8 O by 0.15 Å outwards on average.", "The crystal's gap in r²SCAN is 1.10 eV, and the vacancy leaves 2.0 empty states about 0.1 eV above the valence band. Further empty levels lie down to about 0.2 eV under the conduction band.", "Many real oxides, nitrides and halides trap a hole on one or two anions beside a cation's vacancy, and a functional without exact exchange tends to spread it. So such a vacancy's empty levels may lie much deeper in the gap, and nothing here shows that it is a shallow acceptor.", "A learned potential (PET-OMat) gave DFT its first guess, and found no other low minimum by pushing the atoms around this vacancy. Four further starting structures for DFT had a new bond between two of the vacancy's anions. Those gave no clearly lower form. Also relaxed: the same site from a starting structure with bonded anions, 1.79 eV higher (its largest move is O's 0.93 Å and its shortest new contact is O–O at 1.46 Å); the same site from a starting structure with bonded anions, 1.81 eV higher (its largest move is O's 0.74 Å and its shortest new contact is O–O at 1.46 Å); the same site from a starting structure with bonded anions, 1.86 eV higher (its largest move is O's 0.94 Å and its shortest new contact is O–O at 1.46 Å); the same site from a starting structure with bonded anions, 1.89 eV higher.", "The remaining notes are on the crystal's structure and ground state.", "Without a U, the gap in r²SCAN of a compound with moments on an open d shell can be several times too narrow.", "The ground state leaves out spin–orbit coupling, which is strong on Ru, and can change or remove the moments, and with them the order and any gap."]}, "run_times": {"this_property": ["The learned potential PET-OMat, relaxations of a supercell with a vacancy (79 atoms, 1 defect position): 84 s on 16 vCPUs (AMD EPYC).", "r²SCAN relaxation in a fixed cell, 6 runs (6 k-points, spin-polarised): from 52 s (80 atoms, 5 steps) to 1.9 min (79 atoms, 12 steps) on 16 vCPUs (AMD EPYC), summing to 7.5 min.", "r²SCAN single point, 4 runs (spin-polarised): from 14 s (20 atoms, 64 k-points) to 72 s (79 atoms, 16 k-points) on 16 vCPUs (AMD EPYC), summing to 2.4 min.", "r²SCAN single point (20 atoms, 24 k-points, spin-polarised): 15 s on 4 vCPUs (AMD EPYC).", "Together these used 3.0 vCPU-hours.", "Its runs, timed or not, include those on the perfect crystal, but not any shared ones behind its element's energy."]}}